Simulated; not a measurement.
{"formula": "AgOs2F12", "space_group": "P-1", "property": "relaxed structure and formation energy", "method": {"name": "r²SCAN+rVV10", "program": "dft", "known_error": "On layered crystals in our tests, it missed measured formation enthalpies by 0.08 eV per atom and volumes by 1.9% on average; but in 131 F-rich crystals, r²SCAN+rVV10, mostly without a U, made every volume smaller than the measured one, by 6% on average. Its competing phases and elements may have used any of our builds. Put on one zero, their energies agreed within 0.13 meV per atom in nine of ten, but about one magnetic run in fifty ended in another state."}, "notes": ["The values with spin–orbit coupling rest on a further run, with no atom moved and the spins started along c. All the others leave it out.", "The hull is built from a list of measured and predicted phases of these elements, in the same method. Most of those were relaxed by a learned potential and then loosely by DFT, which in a few left the potential's cell as it was.", "In our tests the cohesive energies of 22 transition metals missed by 0.4 eV per atom on average, and a compound carries its elements' errors in proportion.", "The states at the Fermi level are averaged over about 0.1 eV.", "A label such as F1 counts that element's sites, in the structure's order.", "The formation energy is relative to fcc Ag, hcp Os and F₂ molecules.", "Our list of phases has no other structure of this formula, so none was compared.", "Without a U, r²SCAN+rVV10 can turn an insulating oxide or halide with moments into a metal.", "The magnetic orders were compared without spin–orbit coupling, which is strong on Os, and can change which is lowest.", "r²SCAN+rVV10 can give a metal moments that are too large, or that the real one lacks, and can choose the wrong order."], "caution": "Some of these results are doubtful; see the notes after them.", "structure": {"cell": {"a": 4.98, "b": 5.443, "c": 8.67, "alpha": 75.9, "beta": 89.96, "gamma": 65.58}, "sites": [["Ag", "1a", 0, 0, 0], ["Os", "2i", 0.2499, 0.5209, 0.7335], ["F", "2i", 0.1542, 0.2598, 0.2816], ["F", "2i", 0.1961, 0.2878, 0.6267], ["F", "2i", 0.2283, 0.2862, 0.9333], ["F", "2i", 0.2909, 0.7506, 0.5497], ["F", "2i", 0.3173, 0.7422, 0.8556], ["F", "2i", 0.3358, 0.7028, 0.2359]], "relaxed_in": "r²SCAN+rVV10", "before_relaxation": {"source": "a guess, made by putting other elements into another crystal's structure, and relaxing or resizing it with learned potentials", "space_group": "P-1", "cell": {"a": 5.17, "b": 5.624, "c": 9.019, "alpha": 75.6, "beta": 89.93, "gamma": 64.1}, "sites": [["Ag", "1a", 0, 0, 0], ["Os", "2i", 0.257, 0.5038, 0.7464], ["F", "2i", 0.1379, 0.2802, 0.2624], ["F", "2i", 0.1931, 0.2829, 0.6447], ["F", "2i", 0.2498, 0.2709, 0.9368], ["F", "2i", 0.2753, 0.7285, 0.5636], ["F", "2i", 0.3228, 0.72, 0.8581], ["F", "2i", 0.3395, 0.7197, 0.2309]]}}, "values": {"formation_energy_eV_per_atom": -1.888, "energy_above_hull_meV_per_atom": 0, "cohesive_energy_eV_per_atom": 3.95, "band_gap_eV": 0.0, "states_at_fermi_level_per_eV_per_atom": 0.29, "unenhanced_sommerfeld_coefficient_mJ_per_K2_per_mol_of_atoms": 0.7, "density_g_per_cm3": 5.77, "volume_Å3_per_atom": 13.75, "magnetic_order": "ferrimagnetic", "kind_of_order_is_decided_in_this_method": false, "net_moment_μB_per_formula_unit": 5.0, "formation_energy_with_spin_orbit_eV_per_atom": -1.892, "band_gap_with_spin_orbit_eV": 0.0, "states_at_fermi_level_with_spin_orbit_per_eV_per_atom": 0.32, "dimensions_of_bonding": 2, "is_polar": false, "nearest_neighbours_Å": {"Os–F": 1.84, "Ag–F": 2.25}, "neighbours": {"Ag": "6 F (4 at 2.25 and 2 at 2.40 Å) [AgF₆ octahedron, angles 85 to 95°]", "Os": "6 F at 1.84 to 1.92 Å [OsF₆ octahedron, angles 87 to 93°]", "F1, F2 and F4": "1 Os at 1.84 to 1.85 Å", "F3, F5 and F6": "1 Os at 1.89 to 1.92 Å and 1 Ag at 2.25 to 2.40 Å (Os–F–Ag 128 to 133°)"}, "shortest_distances_of_other_pairs_Å": {"Ag–Os": 3.73}, "lowest_mixture_of_other_formulas": [{"formula": "AgOsF6", "space_group": "P-1", "share_of_atoms": 0.533, "formation_energy_eV_per_atom": -1.853, "structure_is_by_analogy": true}, {"formula": "OsF6", "space_group": "Pnma", "share_of_atoms": 0.467, "formation_energy_eV_per_atom": -1.909, "structure_is_from": "the Materials Project"}], "energy_above_that_mixture_meV_per_atom": -9}, "notes_on_the_results": {"notes": ["DFT reaches this structure both by itself and after a learned potential has taken the relaxation's first steps. No distortion of lower symmetry was looked for, except any that an order of spins or orbitals brings, so the crystal may be unstable against one.", "Through its 6 F, Ag shares corners with 6 Os. Through its 6 F, Os shares corners with 3 Ag.", "The strongest bonds, judged by their lengths, form layers, and the shortest contact between those is F–F at 2.79 Å.", "The magnetic order is undecided, since the lowest states are too close to rank with confidence.", "The gap depends on the order: in r²SCAN+rVV10 and on the same k-points, another state, with opposed spins and no net moment, has a gap of 0.20 eV.", "Any gap is under 0.05 eV. Its Fermi level lies about 0.2 eV below a gap of about 1.4 eV, with 1 hole between them for every 15 atoms."]}, "run_times": {"relaxation_and_ground_state": ["The learned potential PET-MAD, first guess at the structure, which DFT may not use (15 atoms): 13 s on 4 vCPUs (AMD EPYC).", "r²SCAN+rVV10 single point, 23 runs: from 7 s (15 atoms, 48 k-points, spin-polarised) to 37 s (30 atoms, 72 k-points, spin-polarised, light settings) on 16 vCPUs, summing to 5.3 min.", "r²SCAN+rVV10 relaxation, 8 runs (spin-polarised): from 20 s (15 atoms, 80 k-points, 7 steps) to 3.3 min (30 atoms, 300 k-points, 6 steps) on 16 vCPUs (AMD EPYC), summing to 11 min.", "r²SCAN+rVV10 single point with band energies, 2 runs (15 atoms, 600 k-points, spin-polarised): 46 s (bands at 61 k-points) and 66 s (bands at 562 k-points) on 16 vCPUs (AMD EPYC).", "r²SCAN+rVV10 single point with density of states (15 atoms, 90 k-points, 720-point k-mesh for the density of states, spin-polarised): 17 s on 16 vCPUs (AMD EPYC).", "r²SCAN+rVV10+SOC single point with density of states (15 atoms, 90 k-points, 720-point k-mesh for the density of states): 6.0 min on 16 vCPUs (AMD EPYC).", "Together these used 6.6 vCPU-hours."]}}